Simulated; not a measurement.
{"material": "amorphous SiO₂/largely crystalline HfO₂ with an oxide layer of 50% Ce and 50% Sr", "family": "dipole layers between amorphous silica and largely crystalline hafnia", "design": {"dopant": "Sr", "codopant": "Ce", "share": 50}, "added_cations_1e14_per_cm2": {"Ce": 3.63, "Sr": 3.63}, "method": "Learned potentials made this structure. NEP89 quenched the two films, and PET-MAD relaxed them, and then, with every mass set to 25 u, melted the middle of the stack at 5000 K, held it at 3200 K for 4.5 ps, cooled it to 1400 K in 9 ps and then to 100 K, and relaxed it. r²SCAN at 500 eV (PAW, Γ point, dipole correction) then relaxed it for up to 12 steps, towards 0.12 eV/Å. Atoms tagged 0 stayed where the potentials put them, and those tagged 2 moved as one body. The undoped stacks' and crystalline oxides' values were calculated beforehand in the DFT code, with the same PAW files. A threshold shift is the vacuum step of a blank, which is the same stack with a layer of HfO₂, less this stack's.", "check_against_measurements": "This method missed its check: for six elements, differences between mean shifts were 0.32 V off, where 0.25 was allowed and predicting no change gives 0.44. That supports a large change's direction, and not its size. The other quantities are unchecked. No measured shift was compared for Ce. Measured with Sr alone, in other stacks: the most negative of five caps of unknown dose (Kirsch et al., Applied Physics Letters, 2008), whose shifts were 0.25 to 0.6 V in size (Sivasubramani et al., VLSI Symposium 2007).", "limits": "There is no silicon channel, gate metal or fixed charge, and the layer was put at the interface by hand. The potentials have no explicit long-range electrostatics. PET-MAD's energies favour large dipoles more than r²SCAN's do, so it probably exaggerates differences between layers. The slab's free faces can set its gap. The melt's height is fixed by an assumed volume for each oxide, which the added thickness mostly repeats.", "note": "This is one small glass. Its step scatters from glass to glass by 0.6 to 1.2 V, depending on the layer, so only the mean of many is a prediction. A state's shares are as the DFT code divides it among the atoms, and another division would give other shares.", "zero_of_the_shifts": "The blank only adds HfO₂ to HfO₂, which should shift nothing, yet its vacuum step lies 0.26 ± 0.05 V from that of the stack with no layer, for an unknown cause. So the zero of these shifts is unsure by about that much, and those from the blank were mostly more negative than the measured ones.", "threshold_shift_of_all_cells_V": {"mean": -0.709, "standard_error": 0.071, "cells": 123, "mean_from_the_stack_with_no_layer": -0.44}, "r2SCAN": {"vacuum_step_hafnia_less_silica_eV": -1.403, "slab_gap_eV": 1.271, "highest_filled_state_shares": {"O": 0.95, "Si": 0.03, "Hf": 0.0, "Sr": 0.0, "Ce": 0.02}, "lowest_empty_state_shares": {"O": 0.04, "Si": 0.0, "Hf": 0.0, "Sr": 0.0, "Ce": 0.96}, "threshold_shift_V": 0.636, "largest_force_left_eV_per_angstrom": 4.333, "dopants": {"Ce": {"effective_coordination_number": 3.97, "oxygen_bond_angstrom": 2.127, "share_of_its_oxygens_on_Si": 0.53, "share_of_its_oxygens_on_Hf": 0.33}, "Sr": {"effective_coordination_number": 5.58, "oxygen_bond_angstrom": 2.534, "share_of_its_oxygens_on_Si": 0.53, "share_of_its_oxygens_on_Hf": 0.53}}, "Si_O_Si_bridges": 42, "oxygens_on_one_Si": 13, "O_O_bonds": 0}, "structure_from_the_learned_potentials": {"cell_angstrom": [10.5, 10.5, 29.0], "elements": "O Si Si O O Si Si O O Si O O O O O O Si Si O O O O O Si O O O O O Si O O Si Si Si O O O O O Si O Si O O Si O Si O O O O O O Si Si Si O Si O Si O O O O O Si Si Si O O O O O Hf O O O O O Hf O Hf O Hf O O O O Hf O O O O O Hf O Hf Hf O Hf O O Hf Hf O O O O Hf O O Hf O O Hf Hf O Hf Hf O Hf Hf O O O Hf O O O O Hf O Hf O O Hf Hf O O O O O O O O O O Sr Ce Sr O O Ce O O Ce Sr Ce O Sr O O O", "tags": "10001001011011011111001100001111101001110010110010011001110010110010011122221221212122121122222112222121121211221221121211111121211221122211111111111111111111111111", "positions_angstrom": [[1.438, 2.629, 10.884], [0.858, 0.258, 6.424], [0.683, 7.931, 6.076], [0.767, 7.976, 7.706], [3.365, 2.971, 18.187], [5.648, 7.048, 6.33], [1.409, 3.101, 6.489], [5.64, 7.861, 12.239], [6.904, 7.275, 5.278], [3.544, 9.982, 12.278], [4.848, 5.036, 16.387], [8.52, 2.298, 7.951], [3.58, 2.649, 12.53], [0.18, 8.438, 11.696], [2.857, 6.079, 7.795], [2.224, 0.425, 12.172], [2.031, 2.031, 12.347], [6.888, 9.386, 16.742], [8.297, 8.033, 10.856], [1.891, 8.945, 10.015], [10.346, 3.455, 6.23], [1.143, 9.414, 5.542], [9.117, 10.431, 11.704], [9.522, 9.122, 10.858], [4.306, 6.373, 5.674], [8.108, 4.556, 6.73], [7.948, 8.412, 7.362], [8.141, 2.042, 5.478], [6.696, 0.59, 11.752], [7.529, 2.477, 9.214], [9.721, 7.158, 14.058], [1.81, 6.59, 10.239], [5.361, 6.586, 11.355], [8.178, 8.204, 5.742], [5.88, 0.175, 10.377], [1.36, 10.481, 7.946], [1.685, 6.778, 5.548], [3.721, 2.17, 9.72], [6.399, 9.505, 9.375], [2.958, 8.444, 12.24], [8.206, 0.493, 6.032], [6.148, 6.028, 7.478], [10.352, 6.123, 12.992], [6.993, 0.261, 7.126], [1.114, 2.218, 13.649], [1.675, 7.797, 11.386], [1.627, 2.932, 8.076], [8.802, 3.104, 6.555], [9.889, 9.495, 9.349], [5.395, 8.51, 7.06], [6.852, 3.969, 8.981], [8.36, 2.316, 10.601], [4.476, 6.646, 9.931], [9.749, 0.4, 6.546], [2.838, 5.842, 6.201], [2.328, 2.94, 9.544], [8.301, 6.401, 10.611], [6.804, 5.875, 10.961], [6.639, 9.308, 7.795], [1.596, 1.596, 5.856], [8.218, 1.262, 11.858], [2.412, 4.269, 5.916], [4.443, 10.318, 10.938], [6.202, 1.552, 9.484], [9.667, 7.594, 5.552], [8.064, 9.692, 5.037], [3.041, 6.051, 9.406], [0.899, 9.18, 8.797], [7.376, 5.182, 8.047], [8.432, 5.988, 9.02], [9.412, 5.829, 11.627], [3.038, 4.446, 9.768], [4.535, 6.578, 22.152], [4.205, 8.328, 23.963], [3.057, 10.078, 23.537], [7.014, 4.828, 23.917], [7.169, 3.019, 15.343], [9.458, 8.331, 23.96], [7.057, 10.082, 21.957], [5.617, 8.397, 16.505], [0.393, 1.328, 22.43], [2.814, 6.21, 17.93], [5.65, 4.828, 22.438], [3.031, 8.191, 19.617], [3.06, 3.078, 23.534], [1.762, 4.834, 23.913], [2.8, 8.159, 16.068], [7.063, 6.572, 21.955], [5.889, 3.192, 18.276], [7.135, 9.913, 19.894], [4.533, 3.078, 22.144], [4.531, 10.081, 22.152], [9.784, 6.582, 22.147], [1.76, 1.328, 23.903], [9.458, 4.834, 23.963], [2.145, 10.043, 19.751], [10.341, 1.473, 16.317], [8.313, 6.579, 23.54], [5.648, 1.331, 22.442], [9.456, 1.324, 23.958], [8.311, 3.08, 23.545], [0.698, 3.212, 18.366], [1.807, 3.082, 21.951], [2.08, 3.041, 19.823], [4.396, 4.799, 18.396], [7.063, 3.079, 21.959], [3.293, 1.265, 19.984], [9.783, 3.082, 22.155], [0.723, 1.319, 20.209], [10.169, 1.427, 18.332], [9.777, 10.079, 22.142], [7.016, 8.328, 23.909], [9.651, 4.736, 18.607], [1.807, 10.076, 21.95], [1.812, 6.578, 21.95], [7.11, 3.233, 19.87], [6.968, 6.536, 19.772], [4.202, 1.333, 23.963], [3.944, 8.025, 17.71], [3.06, 6.578, 23.538], [3.066, 4.836, 20.025], [4.687, 1.4, 18.37], [1.8, 6.505, 19.728], [8.32, 8.122, 19.883], [6.391, 10.364, 18.007], [8.338, 8.733, 17.122], [0.398, 4.833, 22.436], [0.603, 8.4, 20.289], [1.764, 8.33, 23.907], [9.598, 4.504, 16.494], [0.145, 6.691, 18.311], [8.311, 10.078, 23.539], [7.014, 1.333, 23.918], [9.777, 8.608, 18.635], [5.893, 8.384, 20.345], [4.204, 4.824, 23.958], [0.397, 8.332, 22.432], [5.646, 8.33, 22.438], [4.633, 5.342, 12.148], [6.116, 1.298, 20.196], [8.319, 4.866, 20.184], [6.739, 6.435, 14.651], [7.089, 10.207, 15.336], [5.367, 6.627, 18.499], [8.679, 2.775, 18.704], [0.534, 4.874, 20.274], [5.769, 4.799, 20.276], [3.56, 10.116, 18.068], [4.368, 7.295, 14.3], [5.979, 1.475, 14.68], [2.471, 0.111, 15.766], [1.382, 6.581, 12.632], [8.934, 0.008, 19.199], [4.827, 3.493, 11.048], [7.932, 5.908, 18.032], [10.474, 4.726, 13.835], [6.939, 5.176, 16.156], [7.729, 8.354, 13.612], [9.799, 2.949, 14.861], [8.315, 1.92, 13.283], [0.815, 6.383, 15.89], [4.667, 1.352, 16.256], [0.801, 10.042, 18.163], [4.274, 10.234, 13.706]]}, "structure_after_r2SCAN": {"cell_angstrom": [10.5, 10.5, 29.0], "elements": "O Si Si O O Si Si O O Si O O O O O O Si Si O O O O O Si O O O O O Si O O Si Si Si O O O O O Si O Si O O Si O Si O O O O O O Si Si Si O Si O Si O O O O O Si Si Si O O O O O Hf O O O O O Hf O Hf O Hf O O O O Hf O O O O O Hf O Hf Hf O Hf O O Hf Hf O O O O Hf O O Hf O O Hf Hf O Hf Hf O Hf Hf O O O Hf O O O O Hf O Hf O O Hf Hf O O O O O O O O O O Sr Ce Sr O O Ce O O Ce Sr Ce O Sr O O O", "tags": "10001001011011011111001100001111101001110010110010011001110010110010011122221221212122121122222112222121121211221221121211111121211221122211111111111111111111111111", "positions_angstrom": [[1.228, 2.649, 10.685], [0.858, 0.258, 6.424], [0.683, 7.931, 6.076], [0.767, 7.976, 7.706], [2.403, 2.977, 17.693], [5.648, 7.048, 6.33], [1.409, 3.101, 6.489], [5.449, 7.988, 12.135], [6.904, 7.275, 5.278], [3.192, 9.809, 11.79], [4.081, 5.007, 15.881], [8.52, 2.298, 7.951], [3.055, 2.494, 12.609], [0.034, 8.394, 11.627], [2.857, 6.079, 7.795], [1.918, 0.291, 11.616], [1.638, 1.812, 12.058], [5.953, 9.456, 16.23], [8.164, 8.01, 10.769], [1.874, 8.789, 9.967], [10.346, 3.455, 6.23], [1.143, 9.414, 5.542], [8.804, 10.347, 11.737], [9.366, 9.115, 10.827], [4.306, 6.373, 5.674], [8.108, 4.556, 6.73], [7.948, 8.412, 7.362], [8.141, 2.042, 5.478], [6.398, 0.627, 11.678], [7.427, 2.455, 9.15], [9.312, 7.056, 13.819], [1.58, 6.428, 10.138], [5.165, 6.742, 11.222], [8.178, 8.204, 5.742], [5.703, 0.214, 10.234], [1.36, 10.481, 7.946], [1.685, 6.778, 5.548], [3.753, 2.237, 10.054], [6.392, 9.499, 9.366], [2.757, 8.237, 12.087], [8.206, 0.493, 6.032], [6.148, 6.028, 7.478], [10.077, 6.035, 12.827], [6.993, 0.261, 7.126], [0.694, 1.801, 13.348], [1.459, 7.628, 11.278], [1.627, 2.932, 8.076], [8.802, 3.104, 6.555], [9.9, 9.556, 9.378], [5.395, 8.51, 7.06], [6.852, 3.969, 8.981], [8.218, 2.206, 10.551], [4.274, 6.842, 9.849], [9.749, 0.4, 6.546], [2.838, 5.842, 6.201], [2.389, 2.995, 9.53], [8.103, 6.4, 10.529], [6.555, 5.936, 10.834], [6.639, 9.308, 7.795], [1.596, 1.596, 5.856], [7.949, 1.216, 11.828], [2.412, 4.269, 5.916], [4.245, 10.169, 10.622], [6.101, 1.527, 9.322], [9.667, 7.594, 5.552], [8.064, 9.692, 5.037], [2.928, 6.04, 9.385], [0.899, 9.18, 8.797], [7.376, 5.182, 8.047], [8.405, 6.019, 8.971], [9.161, 5.668, 11.504], [3.12, 4.46, 9.794], [3.471, 6.498, 21.578], [3.141, 8.247, 23.389], [1.993, 9.998, 22.963], [5.95, 4.748, 23.342], [5.362, 3.298, 13.469], [8.394, 8.251, 23.386], [5.993, 10.001, 21.383], [4.72, 8.41, 16.07], [-0.671, 1.248, 21.856], [1.904, 6.124, 17.451], [4.586, 4.747, 21.864], [2.014, 8.091, 19.169], [1.996, 2.997, 22.96], [0.698, 4.753, 23.339], [2.006, 8.081, 15.658], [5.999, 6.492, 21.381], [4.973, 3.061, 17.627], [6.164, 9.852, 19.367], [3.469, 2.998, 21.57], [3.467, 10.001, 21.578], [8.72, 6.501, 21.573], [0.696, 1.248, 23.329], [8.393, 4.753, 23.389], [1.166, 9.945, 19.25], [9.622, 1.184, 15.914], [7.249, 6.498, 22.966], [4.584, 1.25, 21.867], [8.391, 1.244, 23.384], [7.247, 2.999, 22.971], [-0.278, 3.168, 17.732], [0.743, 3.002, 21.376], [1.075, 3.032, 19.261], [3.51, 4.719, 17.855], [5.999, 2.998, 21.384], [2.239, 1.235, 19.451], [8.719, 3.002, 21.58], [-0.306, 1.269, 19.632], [9.211, 1.308, 17.813], [8.713, 9.998, 21.568], [5.952, 8.248, 23.334], [8.62, 4.622, 18.046], [0.743, 9.995, 21.376], [0.748, 6.498, 21.376], [6.11, 3.122, 19.299], [5.986, 6.434, 19.212], [3.138, 1.252, 23.388], [3.073, 7.99, 17.33], [1.995, 6.497, 22.964], [2.097, 4.787, 19.516], [3.649, 1.335, 17.886], [0.819, 6.405, 19.225], [7.303, 8.0, 19.242], [5.471, 10.4, 17.509], [7.413, 8.714, 16.508], [-0.666, 4.752, 21.862], [-0.438, 8.292, 19.73], [0.7, 8.25, 23.333], [8.457, 4.142, 15.896], [-0.846, 6.55, 17.74], [7.247, 9.997, 22.965], [5.95, 1.252, 23.344], [8.806, 8.499, 18.066], [4.891, 8.355, 19.762], [3.14, 4.744, 23.383], [-0.667, 8.252, 21.858], [4.582, 8.249, 21.864], [4.305, 5.557, 12.048], [5.075, 1.235, 19.659], [7.342, 4.776, 19.65], [6.126, 6.271, 14.286], [6.184, 10.286, 14.86], [4.36, 6.592, 18.077], [7.71, 2.647, 18.197], [-0.468, 4.758, 19.687], [4.78, 4.666, 19.671], [2.625, 10.005, 17.677], [3.788, 7.2, 14.06], [4.702, 1.39, 14.22], [1.348, -0.134, 15.407], [1.12, 6.47, 12.507], [7.993, -0.127, 18.658], [4.732, 3.518, 11.626], [6.843, 5.655, 17.427], [10.384, 4.679, 13.709], [6.178, 4.798, 15.449], [7.322, 8.347, 13.609], [9.695, 2.848, 14.606], [8.2, 2.03, 13.125], [0.354, 6.319, 15.574], [3.408, 1.271, 15.855], [-0.13, 9.88, 17.638], [3.766, 10.221, 13.263]]}, "run_times": ["melt and quench of 2 cells with the learned potential PET-MAD, 64 runs (164 atoms): 2,319 to 6,924 s each on 4 vCPUs (AMD EPYC, Intel Xeon).", "r²SCAN relaxation, 128 runs (164 atoms): 512 to 8,379 s each on 16 vCPUs (AMD EPYC, Intel Xeon).", "HSE06 single point, 4 runs (164 atoms): 915 to 1,430 s each on 16 vCPUs (Intel Xeon)."]}